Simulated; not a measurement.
{"formula": "AgNb(PO4)2", "space_group": "C2/m", "property": "effective masses", "method": {"name": "r²SCAN without spin–orbit coupling or phonons, as the bare bands' conductivity masses, averaged over each edge's carriers at 300 K", "program": "The DFT code and BoltzTraP2 26.3.1", "known_error": "We have no test on bands as narrow as its holes', whose masses depend strongly on the functional, and whose real carriers often hop as small polarons, while in our tests the electrons' masses of 12 semiconductors were 8% off HSE06's."}, "notes": ["A carrier's mass is the harmonic mean over directions.", "The distance to the next band is the least at one k-point, among the states within 0.1 eV of the edge.", "Coordinates of k are in the reciprocal axes of the conventional cell.", "The remaining notes are on the crystal's structure and ground state.", "r²SCAN puts Cu's and Ag's filled d levels too high, so such a compound's gap is typically 0.8 to 1.5 eV too narrow, and can close."], "structure": {"cell": {"a": 8.635, "b": 5.275, "c": 8.038, "beta": 98.95}, "sites": [["Ag", "2a", 0, 0, 0], ["Nb", "2c", 0, 0, 0.5], ["P", "4i", 0.3177, 0, 0.2892], ["O", "4i", 0.1997, 0, 0.4176], ["O", "4i", 0.2401, 0, 0.1112], ["O", "8j", 0.076, 0.2647, 0.6672]], "relaxed_in": "r²SCAN", "starting_structure": "a calculated one from the Alexandria database"}, "values": {"electron_mass_mₑ": 1.7, "electron_masses_by_direction_mₑ": {"along b": 0.73, "at 4° from the normal to the bc plane": 2.7, "at 4° from c": 15}, "electron_density_of_states_mass_mₑ": 2.3, "effective_density_of_conduction_states_at_300_K_per_cm3": 9e+19, "conduction_bottom_at": "Γ", "distance_to_the_next_conduction_band_eV": 0.14, "hole_mass_mₑ": 8.5, "hole_masses_by_direction_mₑ": {"at 2° from the normal to the ab plane": 4.9, "at 2° from a": 10, "along b": 20}, "hole_density_of_states_mass_mₑ": 13, "effective_density_of_valence_states_at_300_K_per_cm3": 1.2e+21, "valence_top_at": "zone-boundary point k = (0.5, 0.5, −0.5)", "distance_to_the_next_valence_band_eV": 0.44}, "ground_state": {"method": "r²SCAN", "program": "dft", "energy_above_hull_meV_per_atom": 16, "magnetic_order": "none"}, "run_times": {"this_property": ["r²SCAN single point with band energies (12 atoms, 63 k-points, bands at 86 k-points): 12 s on 4 vCPUs (AMD EPYC).", "r²SCAN single point with band energies, 4 runs (12 atoms, 63 k-points): from 8 s (bands at 291 k-points) to 15 s (bands at 320 k-points) on 16 vCPUs (AMD EPYC), summing to 47 s.", "BoltzTraP2, band interpolation and Boltzmann transport (12 atoms, 4 bands, 597 irreducible k-points): 10 s on 4 vCPUs (AMD EPYC).", "Together these used 14 vCPU-minutes."]}}